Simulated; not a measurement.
{"material": "Ba(110) on TiSi(210) (FeB structure)", "family": "metal films on ceramics with which they would react", "design": {"metal": "Ba(110)", "substrate": "TiSi(210)"}, "interface": "Ba(110) on TiSi(210) (FeB structure)", "metal_structure": "bcc", "model": "A clean film on a clean face, at 0 K. It is strained to a common cell with at least six of its atoms to a layer, and never to a smaller one or a multiple of that, even where the two lattices match, so it usually meets the face at many different sites. The work of adhesion is the work to part them, or twice the metal's surface energy if that is less. The contact angle follows from it by the Young–Dupré equation.", "method": "r²SCAN+rVV10 with PAW at 450 eV, in the DFT code. The learned potential PET-MAD searched for the face's reconstruction and the film's placing, and DFT relaxed the lowest that it found, with the ceramic's lower half held and the film's outer layers rigid. There is no dipole correction. Each material's crystal and surface energy, and an insulator's band edges, were calculated once beforehand, and aren't among this design's timed runs.", "check_against_measurements": {"summary": "This method failed its check. On 45 pairs that would react, changes in the work of adhesion were 1.3 J/m² from those of liquid drops, mostly read at second hand, where 0.45 was allowed and predicting none gives 0.94. Under half of the large changes had the right sign. The drops' works were divided by 0.78, for temperature. A real drop lies on the products of its reaction, while this film lies on the unreacted crystal. The angle was not scored, and the height and any barrier are unchecked.", "properties": {}}, "caution": "Some of these results are doubtful; see the notes after them.", "work_of_adhesion_J_per_m2": 0.8, "work_to_part_J_per_m2": 1.55, "work_to_part_before_sides_relax_J_per_m2": 1.79, "work_to_part_by_PET_MAD_J_per_m2": 1.34, "given_back_as_sides_relax_J_per_m2": {"film": 0.2, "ceramic": 0.03}, "contact_angle_degrees": 0, "metal_surface_energy_J_per_m2": 0.4, "ceramic_surface_energy_mean_of_both_faces_J_per_m2": 1.82, "first_layer_above_highest_ceramic_atom_angstrom": 2.3, "first_layer_to_nearest_ceramic_atom": {"Ba–Si": {"least_angstrom": 3.21, "mean_angstrom": 3.31, "film_atoms": 8, "film_atoms_near_the_least": 8, "near_means_within_angstrom": 0.35}, "Ba–Ti": {"least_angstrom": 3.24, "mean_angstrom": 3.35, "film_atoms": 8, "film_atoms_near_the_least": 8, "near_means_within_angstrom": 0.35}}, "in_the_top_angstrom_of_a_cell_of_the_bare_face": "4 Si and 4 Ti", "area_angstrom2": 145.5, "film_principal_strains": [0.0306, -0.0054], "angle_as_laid_between_film_shortest_in_plane_bond_and_face_shortest_repeat_degrees": 55.7, "k_mesh": [5, 1, 1], "crystals": ["TiSi is indexed in Pnma, with a = 6.490 Å, b = 3.627 Å, c = 4.982 Å, as DFT relaxed it. It started from the Materials Project's entry mp-7092, which PET-MAD relaxed first."], "structure_relaxed_by_PET_MAD": {"cell_angstrom": [[0.0, 4.982, 0.0], [-29.203, 0.0, 0.0], [0.0, 0.0, 32.606]], "elements": ["Si", "Si", "Si", "Si", "Si", "Si", "Ti", "Ti", "Ti", "Ti", "Ti", "Ti", "Ti", "Ti", "Ti", "Ti", "Ti", "Ti", "Si", "Si", "Si", "Si", "Si", "Si", "Si", "Si", "Si", "Si", "Si", "Si", "Ti", "Ti", "Ti", "Ti", "Ti", "Ti", "Ti", "Ti", "Ti", "Ti", "Ti", "Ti", "Si", "Si", "Si", "Si", "Si", "Si", "Si", "Si", "Si", "Si", "Si", "Si", "Ti", "Ti", "Ti", "Ti", "Ti", "Ti", "Ti", "Ti", "Ti", "Ti", "Ti", "Ti", "Si", "Si", "Si", "Si", "Si", "Si", "Si", "Si", "Si", "Si", "Si", "Si", "Ti", "Ti", "Ti", "Ti", "Ti", "Ti", "Ti", "Ti", "Ti", "Ti", "Ti", "Ti", "Si", "Si", "Si", "Si", "Si", "Si", "Ba", "Ba", "Ba", "Ba", "Ba", "Ba", "Ba", "Ba", "Ba", "Ba", "Ba", "Ba", "Ba", "Ba", "Ba", "Ba", "Ba", "Ba", "Ba", "Ba", "Ba", "Ba", "Ba", "Ba", "Ba", "Ba", "Ba", "Ba", "Ba", "Ba", "Ba", "Ba"], "positions_angstrom": [[-8.055, 0.749, 5.5], [-17.789, 0.749, 5.5], [-27.524, 0.749, 5.5], [-3.188, 1.74, 5.5], [-12.922, 1.74, 5.5], [-22.657, 1.74, 5.5], [-5.55, 0.601, 5.908], [-15.284, 0.601, 5.908], [-25.019, 0.601, 5.908], [-0.683, 1.888, 5.908], [-10.418, 1.888, 5.908], [-20.152, 1.888, 5.908], [-7.527, 3.137, 6.324], [-17.261, 3.137, 6.324], [-26.995, 3.137, 6.324], [-2.659, 4.334, 6.324], [-12.394, 4.334, 6.324], [-22.128, 4.334, 6.324], [-0.09, 4.316, 6.177], [-9.824, 4.316, 6.177], [-19.559, 4.316, 6.177], [-4.957, 3.154, 6.176], [-14.692, 3.154, 6.176], [-24.426, 3.154, 6.176], [-1.02, 0.675, 8.049], [-10.755, 0.675, 8.049], [-20.489, 0.675, 8.049], [-5.888, 1.815, 8.049], [-15.622, 1.815, 8.049], [-25.356, 1.815, 8.049], [-3.328, 1.853, 8.169], [-13.062, 1.853, 8.169], [-22.796, 1.853, 8.169], [-8.194, 0.637, 8.169], [-17.929, 0.637, 8.169], [-27.663, 0.637, 8.169], [-0.454, 3.131, 8.676], [-10.189, 3.131, 8.676], [-19.923, 3.131, 8.676], [-5.322, 4.342, 8.676], [-15.056, 4.342, 8.676], [-24.79, 4.342, 8.676], [-2.758, 4.26, 8.822], [-12.492, 4.26, 8.822], [-22.226, 4.26, 8.822], [-7.625, 3.213, 8.822], [-17.359, 3.213, 8.822], [-27.094, 3.213, 8.822], [-8.551, 1.753, 10.441], [-18.29, 1.714, 10.414], [-28.018, 1.736, 10.44], [-3.688, 0.778, 10.414], [-13.417, 0.756, 10.44], [-23.153, 0.738, 10.441], [-5.999, 1.893, 10.656], [-15.739, 1.844, 10.646], [-25.468, 1.844, 10.642], [-1.137, 0.644, 10.647], [-10.866, 0.644, 10.642], [-20.601, 0.594, 10.656], [-3.091, 3.169, 11.174], [-12.824, 3.149, 11.184], [-22.554, 3.113, 11.177], [-7.954, 4.357, 11.176], [-17.694, 4.301, 11.172], [-27.428, 4.322, 11.182], [-5.404, 4.347, 11.234], [-15.131, 4.289, 11.227], [-24.869, 4.278, 11.232], [-0.53, 3.184, 11.226], [-10.268, 3.194, 11.232], [-20.007, 3.125, 11.233], [-1.456, 1.882, 13.076], [-11.191, 1.846, 13.062], [-20.898, 1.746, 13.152], [-6.297, 0.742, 13.151], [-16.059, 0.607, 13.075], [-25.792, 0.644, 13.06], [-8.612, 1.907, 12.935], [-18.338, 1.794, 12.884], [-28.087, 1.834, 12.948], [-3.734, 0.691, 12.885], [-13.485, 0.654, 12.948], [-23.213, 0.578, 12.936], [-5.71, 3.153, 13.398], [-15.457, 3.016, 13.356], [-25.172, 3.074, 13.395], [-0.855, 4.455, 13.357], [-10.57, 4.396, 13.395], [-20.311, 4.316, 13.398], [-3.201, 3.287, 13.912], [-12.95, 3.289, 13.931], [-22.67, 3.128, 13.897], [-8.069, 4.342, 13.897], [-17.802, 4.186, 13.912], [-27.55, 4.185, 13.929], [-7.988, 2.203, 16.219], [-4.333, 5.545, 16.068], [-15.33, 4.604, 16.231], [-11.698, 6.136, 16.199], [-22.576, 5.271, 16.22], [-18.938, 6.915, 16.07], [-29.922, 2.873, 16.231], [-26.296, 6.318, 16.198], [-8.108, 5.951, 20.054], [-4.503, 3.472, 19.914], [-15.445, 6.407, 20.001], [-11.767, 3.664, 19.937], [-22.716, 6.465, 20.052], [-19.098, 3.962, 19.918], [-30.052, 6.012, 20.004], [-26.371, 3.777, 19.929], [-8.162, 3.719, 23.564], [-4.511, 6.21, 23.564], [-15.462, 3.719, 23.564], [-11.812, 6.21, 23.564], [-22.763, 3.719, 23.564], [-19.113, 6.21, 23.564], [-30.064, 3.719, 23.564], [-26.414, 6.21, 23.564], [-8.162, 6.21, 27.106], [-4.511, 3.719, 27.106], [-15.462, 6.21, 27.106], [-11.812, 3.719, 27.106], [-22.763, 6.21, 27.106], [-19.113, 3.719, 27.106], [-30.064, 6.21, 27.106], [-26.414, 3.719, 27.106]]}, "structure_relaxed_by_DFT": {"cell_angstrom": [[0.0, 4.982, 0.0], [-29.203, 0.0, 0.0], [0.0, 0.0, 32.606]], "elements": ["Si", "Si", "Si", "Si", "Si", "Si", "Ti", "Ti", "Ti", "Ti", "Ti", "Ti", "Ti", "Ti", "Ti", "Ti", "Ti", "Ti", "Si", "Si", "Si", "Si", "Si", "Si", "Si", "Si", "Si", "Si", "Si", "Si", "Ti", "Ti", "Ti", "Ti", "Ti", "Ti", "Ti", "Ti", "Ti", "Ti", "Ti", "Ti", "Si", "Si", "Si", "Si", "Si", "Si", "Si", "Si", "Si", "Si", "Si", "Si", "Ti", "Ti", "Ti", "Ti", "Ti", "Ti", "Ti", "Ti", "Ti", "Ti", "Ti", "Ti", "Si", "Si", "Si", "Si", "Si", "Si", "Si", "Si", "Si", "Si", "Si", "Si", "Ti", "Ti", "Ti", "Ti", "Ti", "Ti", "Ti", "Ti", "Ti", "Ti", "Ti", "Ti", "Si", "Si", "Si", "Si", "Si", "Si", "Ba", "Ba", "Ba", "Ba", "Ba", "Ba", "Ba", "Ba", "Ba", "Ba", "Ba", "Ba", "Ba", "Ba", "Ba", "Ba", "Ba", "Ba", "Ba", "Ba", "Ba", "Ba", "Ba", "Ba", "Ba", "Ba", "Ba", "Ba", "Ba", "Ba", "Ba", "Ba"], "positions_angstrom": [[-8.055, 0.749, 5.5], [-17.789, 0.749, 5.5], [-27.524, 0.749, 5.5], [-3.188, 1.74, 5.5], [-12.922, 1.74, 5.5], [-22.657, 1.74, 5.5], [-5.55, 0.601, 5.908], [-15.284, 0.601, 5.908], [-25.019, 0.601, 5.908], [-0.683, 1.888, 5.908], [-10.418, 1.888, 5.908], [-20.152, 1.888, 5.908], [-7.527, 3.137, 6.324], [-17.261, 3.137, 6.324], [-26.995, 3.137, 6.324], [-2.659, 4.334, 6.324], [-12.394, 4.334, 6.324], [-22.128, 4.334, 6.324], [-0.09, 4.316, 6.177], [-9.824, 4.316, 6.177], [-19.559, 4.316, 6.177], [-4.957, 3.154, 6.176], [-14.692, 3.154, 6.176], [-24.426, 3.154, 6.176], [-1.02, 0.675, 8.049], [-10.755, 0.675, 8.049], [-20.489, 0.675, 8.049], [-5.888, 1.815, 8.049], [-15.622, 1.815, 8.049], [-25.356, 1.815, 8.049], [-3.328, 1.853, 8.169], [-13.062, 1.853, 8.169], [-22.796, 1.853, 8.169], [-8.194, 0.637, 8.169], [-17.929, 0.637, 8.169], [-27.663, 0.637, 8.169], [-0.454, 3.131, 8.676], [-10.189, 3.131, 8.676], [-19.923, 3.131, 8.676], [-5.322, 4.342, 8.676], [-15.056, 4.342, 8.676], [-24.79, 4.342, 8.676], [-2.758, 4.26, 8.822], [-12.492, 4.26, 8.822], [-22.226, 4.26, 8.822], [-7.625, 3.213, 8.822], [-17.359, 3.213, 8.822], [-27.094, 3.213, 8.822], [-8.58, 1.763, 10.427], [-18.317, 1.727, 10.408], [-28.045, 1.747, 10.426], [-3.715, 0.764, 10.408], [-13.444, 0.743, 10.427], [-23.182, 0.727, 10.427], [-6.028, 1.892, 10.657], [-15.76, 1.845, 10.647], [-25.491, 1.843, 10.645], [-1.159, 0.644, 10.647], [-10.889, 0.647, 10.645], [-20.63, 0.598, 10.657], [-3.132, 3.162, 11.136], [-12.863, 3.144, 11.145], [-22.596, 3.11, 11.135], [-7.994, 4.362, 11.135], [-17.733, 4.31, 11.136], [-27.465, 4.328, 11.146], [-5.438, 4.344, 11.235], [-15.167, 4.294, 11.22], [-24.903, 4.277, 11.231], [-0.566, 3.177, 11.22], [-10.301, 3.194, 11.231], [-20.039, 3.128, 11.235], [-1.506, 1.881, 13.062], [-11.245, 1.837, 13.036], [-20.944, 1.749, 13.1], [-6.342, 0.742, 13.099], [-16.107, 0.608, 13.061], [-25.847, 0.652, 13.035], [-8.667, 1.885, 12.912], [-18.386, 1.786, 12.88], [-28.152, 1.82, 12.922], [-3.784, 0.704, 12.88], [-13.549, 0.669, 12.922], [-23.27, 0.606, 12.912], [-5.767, 3.164, 13.394], [-15.497, 3.026, 13.322], [-25.222, 3.09, 13.39], [-0.896, 4.444, 13.322], [-10.621, 4.382, 13.39], [-20.368, 4.308, 13.394], [-3.261, 3.297, 13.849], [-12.986, 3.302, 13.869], [-22.71, 3.164, 13.841], [-8.108, 4.309, 13.84], [-17.862, 4.174, 13.849], [-27.588, 4.167, 13.869], [-8.031, 2.142, 16.206], [-4.375, 5.585, 16.064], [-15.406, 4.522, 16.206], [-11.827, 6.173, 16.184], [-22.631, 5.343, 16.201], [-18.97, 6.866, 16.062], [-30.01, 2.958, 16.211], [-26.431, 6.277, 16.183], [-8.13, 5.966, 20.078], [-4.513, 3.489, 19.859], [-15.441, 6.4, 19.995], [-11.753, 3.683, 19.921], [-22.731, 6.454, 20.084], [-19.113, 3.949, 19.869], [-30.042, 6.024, 19.995], [-26.35, 3.762, 19.92], [-8.158, 3.72, 23.557], [-4.507, 6.211, 23.557], [-15.458, 3.72, 23.557], [-11.808, 6.211, 23.557], [-22.759, 3.72, 23.557], [-19.109, 6.211, 23.557], [-30.06, 3.72, 23.557], [-26.409, 6.211, 23.557], [-8.158, 6.211, 27.098], [-4.507, 3.72, 27.098], [-15.458, 6.211, 27.098], [-11.808, 3.72, 27.098], [-22.759, 6.211, 27.098], [-19.109, 3.72, 27.098], [-30.06, 6.211, 27.098], [-26.409, 3.72, 27.098]]}, "work_of_adhesion_is_capped": "The calculated work to part is larger than the metal's own work of cohesion, so the work of adhesion is the latter. The work to part is the interface's, and a margin of under about 0.1 J/m² doesn't settle which would break first.", "notes_on_the_results": {"warnings": ["The first layer's atoms have moved sideways against one another by 0.9 Å in rms, so that layer has turned or rearranged under the rest of the film, and the results are for that structure. In PET-MAD this placing takes 1.34 J/m² to part, against a median of 1.33 for all 16.", "By PET-MAD's energies of known phases, these two would react, by 0.09 eV an atom. This is their contact before any new phase has grown."]}, "run_times": ["search of a film's placings with PET-MAD (128 atoms): 117 s on 16 vCPUs (Intel Xeon).", "r²SCAN+rVV10 relaxation of a slab, 5 runs (32 to 128 atoms): 36 to 706 s each on 16 vCPUs (Intel Xeon)."]}